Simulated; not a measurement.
{"formula": "BiOCl", "space_group": "P4/nmm", "property": "point defect", "of": {"defect": "Cl on O's site"}, "method": {"name": "HSE06 supercell at one k-point, with the atoms held where r²SCAN+rVV10 left them after a search in PBEsol, and corrected for its size", "program": "VASP 6.6.1, with our DFT code for the band gap and the permittivities, and pydefect 0.10.1 for the correction"}, "notes": ["Charges from +1 to −1 were calculated, in a supercell of 48 atoms whose images lie 10.7 Å apart. There, at one mean-value k-point, away from Γ, VASP relaxed eleven defect structures with PBEsol, and then, with r²SCAN+rVV10, the best at each charge that the defect held. A relaxation stops, often at its first step in the second functional, once it is predicted to gain under 4 meV more in the first or 8 meV in the second, and that gain is counted. One that runs out of steps may have up to 50 meV left. The size correction (after Kumagai and Oba) uses a static permittivity of 12 to 59 by axis.", "Only the nearest neighbours are listed, so longer bonds may be left out.", "A shallow level's depth isn't the hybrid's own, since the model takes its mass and permittivity from the study in r²SCAN. In such a compound of Bi, HSE06's gap may be too wide as well as too narrow, and the levels' depths err with it.", "The remaining notes are on the crystal's structure and ground state.", "Without spin–orbit coupling, a wide gap in r²SCAN+rVV10 of an oxide of Bi is typically within about 10% of the measured edge of absorption.", "With spin–orbit coupling a gap in r²SCAN+rVV10 is usually too narrow, so it needn't be nearer the real one than the gap without."], "structure": {"origin_choice": 2, "cell": {"a": 3.887, "c": 7.377}, "sites": [["Bi", "2c", 0.25, 0.25, 0.17], ["O", "2a", 0.75, 0.25, 0], ["Cl", "2c", 0.25, 0.25, 0.6492]], "relaxed_in": "r²SCAN+rVV10", "starting_structure": "a measured one from the Crystallography Open Database"}, "values": {"host_band_gap_eV": 3.58, "stable_charges": [1, 0], "transition_levels": [{"charges": "+1/0", "above_valence_band_eV": 3.58, "below_conduction_band_eV": 0.0, "kind": "shallow donor"}]}, "ground_state": {"method": "r²SCAN+rVV10", "program": "our DFT code", "energy_above_hull_meV_per_atom": 0, "magnetic_order": "none"}, "notes_on_the_results": {"notes": ["VASP then ran HSE06 on four of the defect's structures and on the perfect cell, with the atoms held. Those are the states that were stable in r²SCAN or might become so, and the hybrid hasn't tested any other charge. The valence-band top is the perfect cell's highest level, moved by r²SCAN's step from its k-point to the true top, and the gap of 3.6 eV is HSE06's by our DFT code. These values leave out spin–orbit coupling, which narrows the ground state's gap by 0.33 eV.", "As the Fermi level rises through the gap, the defect's charge goes from +1 to 0. (+1/0) is shallow: no deeper state of its electron was found, and a hydrogen-like model with a calculated band mass of 0.36 free-electron masses binds it by under 0.01 eV. No negative state was found to be stable in the gap (though the crossing (+1/−1) lies only 0.13 eV inside the conduction band).", "Counting from the valence-band top, the study from r²SCAN+rVV10's energies, in the same gap, has (+1/0) shallow, under 0.01 eV from the conduction-band bottom by a hydrogen-like model.", "At a charge of +1, it has 4 Bi at 2.64 Å and 4 O at 2.78 Å, where O had 4 Bi at 2.31 Å and 4 O at 2.75 Å.", "At a charge of −1 the extra electrons spread widely from each of the search's usual starting structures that settled in PBEsol, whose conduction band lies too low. So four distorted starting structures were relaxed again at a k-point where that band lies 0.55 eV higher. The lowest structure that kept those electrons localised was relaxed in r²SCAN+rVV10 at the usual k-point, and kept them there too."], "on_the_method": {"known_error": "This sort of defect wasn't checked systematically, but donors' levels deeper than 0.1 eV were 0.3 eV from measured ones on average, and anion vacancies' 0.5 eV."}}, "run_times": {"this_property": ["Our DFT code, r²SCAN single point, 2 runs (6 atoms): 3 s (72 k-points) and 6 s (384 k-points) on 4 vCPUs (AMD EPYC).", "Our DFT code, r²SCAN single point with band energies, 4 runs (6 atoms, 72 k-points): from 4 s (bands at 10 k-points) to 7 s (bands at 51 k-points) on 4 vCPUs (AMD EPYC), summing to 22 s.", "Our DFT code, HSE06 single point with band energies (6 atoms, 75 k-points, bands at 4 k-points): 16 s on 16 vCPUs (AMD EPYC).", "Our DFT code, r²SCAN single point with band energies (6 atoms, 216 k-points, bands at 4 k-points): 6 s on 4 vCPUs (AMD EPYC).", "Our DFT code, r²SCAN DFPT Γ-point phonons, permittivity and Born charges with their ground state (6 atoms, 72 k-points, further k-points of its own for the field's response): 26 s on 4 vCPUs (AMD EPYC).", "Our DFT code, r²SCAN DFPT Γ-point phonons with their ground state (6 atoms, 300 k-points): 18 s on 16 vCPUs (AMD EPYC).", "pydefect, finite-size charge corrections, 16 runs: 2 to 3 s each on 4 vCPUs (AMD EPYC), summing to 36 s.", "Its runs, timed or not, include those on the perfect crystal, and the semilocal search for the defect's structures."]}}